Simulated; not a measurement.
{"fragment": "SiH3CH3", "formula": "SiCH6", "covered_by": "CH2CHCH2*, 6 in the cell, or 3.8 a nm²", "face": "PtSi(011)", "about": "Part of a network of reactions for the thermal atomic layer deposition of PtSi on itself. The slab was cut from the crystal at rev-vdW-DF2's lattice (a = 5.657, b = 3.626, c = 5.967 Å), and is 8.2 Å thick, with its lowest 50% of atoms held and Si outermost. In rev-vdW-DF2 it had the lowest surface energy of 37 endings of 9 low-index faces that aren't polar, each in its smallest cell, at chemical potentials midway between those of the film's equilibria with its two neighbouring solids. In rev-vdW-DF2's tests of this slab with Cl, CO and an adatom, a finer k-mesh than the energies' moved an energy of adsorption by up to 0.02 eV (1.4%), and more held layers by 0.11 eV (9.7%), where the percentages are of those energies' mean size.", "method": "Plane-wave PAW DFT in our DFT code. rev-vdW-DF2 made the structures and vibrations, from starts that learned potentials proposed, and r²SCAN+rVV10, optB88-vdW and RPBE are single points on those structures. optB88-vdW is close kin to rev-vdW-DF2, so their agreement shows little. RPBE has no dispersion, so it binds large fragments too weakly, to the slab and to each other. A star marks what is adsorbed. Energies are electronic, with no zero-point energy unless they say so. PET-MAD ran with D3 dispersion. The slab is Pt48Si48, with its lowest 48 atoms held, in a cell of 1.58 nm² by 27.5 Å, with a dipole correction. Its k-mesh is 2×2 shifted for structures and 2×2 shifted for energies, which are extrapolated from a Gaussian smearing of 0.2 eV. Each energy had a search for lower electronic states. rev-vdW-DF2's also tested for a magnet, and the other methods have spin only where it found one. In a bond or a structure the slab's atoms are marked (s) and the layer's (l), and z is from the slab's highest atom under the layer alone. Atoms count as bonded within 1.22 times the sum of their covalent radii plus 0.1 Å, and hollows of different stacking aren't told apart. Wavenumbers are with the slab held still, so by the reduced mass the stretch of a bond to one of its atoms is too low, by up to about half where that atom is much the lighter. The layer is held still too, so the stretch of a heavy atom's bond to one of its light atoms can be several times too low. The layer's copies are spectators, and whatever the equation names is added to them. Every structure has that same count, which stay whole on the slab but are arranged anew, and its energy is taken against the layer alone, as its own search arranged it, which needn't be the lowest way. What is added can squeeze the spectators into the rest of a small cell, which can cost more than on a wide face at this coverage. Only a metal atom that is added, bare or in a complex, may bond to spectators, and not if one of its ligands is their like. Any other bond to one counts as another species, and so as another step. Whether such a layer would form, or last at a process's temperature, isn't tested here.", "the_layer_alone_in_rev-vdW-DF2": {"copies_by_their_bonds": {"C to 1 Si": 4, "C to 1 Pt; C to 1 Si (×2)": 2}}, "known_errors": ["Against 9 binding energies of H, O and small molecules on Ru, Rh and Ir, derived from measurements, the mean absolute error was 0.33 eV (29% of the mean size) in rev-vdW-DF2, 0.49 (43%) in r²SCAN+rVV10, 0.33 (29%) in optB88-vdW and 0.29 (25%) in RPBE. In rev-vdW-DF2, all of them were too strong. RPBE's error is mostly that of NH₃ and two alkanes, which it binds too weakly or not at all. In rev-vdW-DF2, 7 differences between them of over 0.2 eV (0.61 on average) were 25% off, and 100% had the right sign. So rev-vdW-DF2 missed our pass mark (0.2 eV and 25%, with differences under 50% off and 85% right in sign). Trends between faces are barely tested. No measured case had a halogen, a precursor or a large ligand, or was on Mo or a compound.", "That check is of clean faces. Among spectators only two values were checked, water's binding among O on Ru and CO's barrier to burning among O on Rh (with 0.44 of a layer, against the measured 0.5), and the mean absolute error was 0.18 eV (20% of the mean size) in rev-vdW-DF2, 0.33 (37%) in r²SCAN+rVV10, 0.18 (21%) in optB88-vdW and 0.27 (30%) in RPBE. These are too few for a pass.", "A lower arrangement may exist. A fragment that is no step's reactant has seldom had such a start.", "Of 161 random states and tops on covered faces, a search twice as long from another seed found one lower by over 0.1 eV for 29 (18%), by 1.12 eV at most, and only a higher one for 25. It found one for 1 of the 2 that had none.", "In 14 random cases with no spin in the narrower cells, VASP's r²SCAN+rVV10 gave the saddles' heights over their two ends within 0.008 eV of this program's on average (1.0% of their mean size), and 0.04 eV at worst."], "search": "The learned potential PET-MAD relaxed 56 starts, and then 48 changes to the lowest. The starts brought the free molecule down onto the layer or into a hole in it, or took its poses from the clean face, so a lower form may lie behind a barrier. Another learned potential relaxed the lowest again. DFT relaxed 4 of the proposed structures.", "reaction": "SiH3CH3(g) → SiH3CH3*", "its_energy_eV": {"covered": {"rev-vdW-DF2": -0.37, "r²SCAN+rVV10": -0.38, "optB88-vdW": -0.49, "RPBE": 0.26, "range": "0.75 eV, 200% of their mean size (0.12 eV without RPBE)", "signs": "differ, but only by RPBE's"}, "clean": {"rev-vdW-DF2": -0.3, "r²SCAN+rVV10": -0.33, "optB88-vdW": -0.38, "RPBE": 0.17}}, "rise_from_the_clean_face_eV": {"rev-vdW-DF2": -0.06, "r²SCAN+rVV10": -0.06, "optB88-vdW": -0.11, "RPBE": 0.09, "range": "0.20 eV, of values near zero (0.05 eV without RPBE)", "signs": "differ, but only by RPBE's"}, "in_rev-vdW-DF2": {"bonded": "it lies clear of the slab", "bonded_on_the_clean_face": "no bond to the slab", "bonds_to_the_slab_Å": "none, and the nearest contact is 3.10 Å", "own_bonds_Å": {"C1–H2": 1.1, "C1–H3": 1.1, "C1–H4": 1.1, "C1–Si5": 1.88, "Si5–H6": 1.5, "Si5–H7": 1.5, "Si5–H8": 1.49}, "bader_charge_e": -0.01, "bader_charges_e": {"C1": -0.73, "H2": 0.01, "H3": 0.01, "H4": 0.03, "Si5": 2.66, "H6": -0.67, "H7": -0.67, "H8": -0.66}, "work_function_eV": {"the_layer_alone": 4.15, "with_it": 4.25}, "wavenumbers_cm-1": "39 49 63 74 104 142 240 505 515 684 851 859 913 930 931 1240 1403 1408 2139 2146 2154 2932 3002 3024", "to_the_nearest_spectators_Å": ["H3–H(l) 2.38", "H2–H(l) 2.87", "H4–C(l) 2.97"], "structure_Å": "C1 0.00 0.00 2.96; H2 0.56 0.89 3.28; H3 0.72 -0.81 2.75; H4 -0.50 0.23 2.00; Si5 -1.24 -0.52 4.27; H6 -2.16 0.60 4.60; H7 -2.07 -1.67 3.79; H8 -0.54 -0.95 5.52; H(l) 3.03 -0.32 2.47; H(l) 1.84 3.03 1.86; C(l) -1.76 2.90 1.75"}, "run_times": ["a search for a fragment's layers with the learned potential PET-MAD (208 atoms): 12,442 s on 16 vCPUs (AMD EPYC).", "anneals by molecular dynamics, and relaxations with a learned potential, and not DFT (144 atoms): 141 s on one shared H100.", "relaxations with a learned potential, and not DFT, 2 runs (144 to 152 atoms): 2 to 3 s each on one shared H100.", "rev-vdW-DF2 relaxation of a slab in our DFT code, 8 runs (144 to 152 atoms): 278 to 776 s each on 16 vCPUs (AMD EPYC, Intel Xeon).", "rev-vdW-DF2 single point on a slab in our DFT code, with a search for lower electronic states, 3 runs (144 to 152 atoms): 88 to 505 s each on 16 vCPUs (AMD EPYC, Intel Xeon).", "a search for a fragment's poses with the learned potential PET-MAD (104 atoms): 218 s on 16 vCPUs (AMD EPYC).", "a search for a fragment's poses among spectators with the learned potential PET-MAD (152 atoms): 1,235 s on 16 vCPUs (AMD EPYC).", "r²SCAN+rVV10 single point on a slab in our DFT code, with a search for lower electronic states, 2 runs (144 to 152 atoms): 264 to 296 s each on 16 vCPUs (AMD EPYC, Intel Xeon).", "optB88-vdW single point on a slab in our DFT code, with a search for lower electronic states, 2 runs (144 to 152 atoms): 92 to 94 s each on 16 vCPUs (AMD EPYC, Intel Xeon).", "RPBE single point on a slab in our DFT code, with a search for lower electronic states, 2 runs (144 to 152 atoms): 63 to 64 s each on 16 vCPUs (AMD EPYC, Intel Xeon).", "rev-vdW-DF2 force constants of an adsorbate by finite differences in our DFT code, 2 runs (152 atoms): 1,116 to 1,218 s each on 16 vCPUs (Intel Xeon)."]}